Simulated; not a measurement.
{"formula": "NaAgOsBr6", "space_group": "P-31c", "property": "magnetic ground state among collinear orders", "method": {"name": "r²SCAN+rVV10", "program": "dft", "known_error": "On insulators without a U in our tests, it told rightly whether a magnet has a net moment or is an antiferromagnet in 124 of 135, missed measured ordered moments by 0.4 μB on average, and gave an order to 9 of 22 that really have none. Its competing phases and elements may have used any of our builds. Put on one zero, their energies agreed within 0.13 meV per atom in nine of ten, but about one magnetic run in fifty ended in another state."}, "notes": ["The moments are spins alone, and a site's is that within a sphere whose radius is about 0.4 of its atom's shortest bond. That holds only a third to three quarters of a 4d or 5d ion's spin.", "Without a U, the gap in r²SCAN+rVV10 of a compound with moments on an open d shell can be several times too narrow."], "caution": "Some of these results are doubtful; see the notes after them.", "values": {"magnetic_order": "antiferromagnetic", "kind_of_order_is_decided_in_this_method": true, "net_moment_μB_per_formula_unit": 0.0, "site_moments_μB": {"Os": [1.22, -1.22], "Br": [0.04, -0.04]}, "list_of_orders_from_another_structure_or_filling": [{"order": "spins opposed in 2/3 of the Os–Os pairs at 6.85 Å and 1/3 at 7.11 Å", "energy_meV_per_magnetic_atom": -36}, {"order": "spins opposed in 2/3 of the Os–Os pairs at 6.85 Å and 2/3 at 7.11 Å", "energy_meV_per_magnetic_atom": -35}, {"order": "the ground state's order (spins opposed in none of the Os–Os pairs at 6.85 Å and all at 7.11 Å)", "energy_meV_per_magnetic_atom": -10.3}, {"order": "spins opposed in none of the Os–Os pairs at 6.85 Å and half at 7.11 Å", "energy_meV_per_magnetic_atom": -4.7}, {"order": "parallel spins", "energy_meV_per_magnetic_atom": 0}]}, "structure": {"cell": {"a": 6.862, "c": 11.853}, "sites": [["Na", "2c", "1/3", "2/3", 0.25], ["Ag", "2b", 0, 0, 0], ["Os", "2d", "2/3", "1/3", 0.25], ["Br", "12i", 0.0387, 0.3702, 0.6268]], "relaxed_in": "r²SCAN+rVV10", "starting_structure": "a calculated one from the Alexandria database"}, "ground_state": {"method": "r²SCAN+rVV10", "program": "dft", "energy_above_hull_meV_per_atom": 45}, "notes_on_the_results": {"notes": ["By their coarse meshes of k-points, the list's energies can be several meV off.", "Spins are parallel out to 6.86 Å, and opposed in all of the Os–Os pairs at 7.13 Å and in all at 9.89 Å. The spins form alternating (001) layers, 5.9 Å apart. With its spins parallel, the net moment is 2.00 μB per formula unit, which counts the spin outside the spheres too.", "This is the lowest state found from 11 collinear starts. The list's distances and energies, per Os, are from rougher runs with fewer k-points, on the structure to which parallel spins first relaxed. With the two compared states relaxed and with the full k-points, this state lies 7.1 meV per Os below parallel spins. The order that is lowest in the list ends 6.3 meV per Os above this one. The list leaves out the state without moments, which lies at +348.", "The starting structure's symmetry leaves electrons in a partly filled degenerate level, which this order's lower symmetry splits. Parallel spins weren't found with the same distortion, so the small difference between the two may hold more than a coupling of the spins.", "A distortion to a lower symmetry strains the crystal by up to 0.3% and shifts atoms by up to 0.02 Å, which is averaged out in the structure that is given.", "The list is from before parallel spins gained 33 meV per Os, so its differences hold much of that gain, and aren't couplings of the spins.", "Its bands and formation energy have no values with spin–orbit coupling, since the further runs for that didn't find the crystal's gap again, even without the coupling.", "The sizes of their spin moments in μB with the coupling, and in brackets without it, are: Os 1.09 (1.22).", "The ground state leaves out spin–orbit coupling, which is strong on Os, and can change or remove the moments, and with them the order and any gap."]}}